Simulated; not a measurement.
{"title": "H₂O breaking the Si–Si chain bond of (*Si)(*SiH)₂Si(NH₂), on Si(110), with one H on each top Si atom", "sort": "cleavage of a chain bond", "process": "chemical etching, by neutral molecules or atoms in a vacuum, with no ions, light or solvent", "equation": "(*Si)(*SiH)₂Si(NH₂) + H₂O(g) → (*Si)(*SiH)Si(NH₂)(OH) + *SiH₂", "notation": "A star marks an atom that is bound to the rest of the solid, a dot a dangling bond, and (g) one molecule or atom in the gas.", "surface": "Si(110), with one H on each top Si atom. On the reacting Si atom, NH₂ took the place of H.", "molecules": ["H₂O, water"], "series": [{"series": "A molecule breaks one of a surface atom's bonds (the proton's relay: none; the surface: Si(110), with one H on each top Si atom; the site: 1; the bond: to *SiH (a chain bond); the atom's end groups: (NH₂); the atom's bonds to the solid: 3)", "what_changes": "the etchant", "here": "H₂O"}, {"series": "A molecule breaks one of a surface atom's bonds (the etchant: H₂O; the proton's relay: none; the surface: Si(110), with one H on each top Si atom; the site: 1; the bond: to *SiH (a chain bond); the atom's bonds to the solid: 3)", "what_changes": "the atom's end groups", "here": "(NH₂)"}, {"series": "A molecule breaks one of a surface atom's bonds (the etchant: H₂O; the proton's relay: none; the atom's end groups: (NH₂); the atom's bonds to the solid: 3; the kind of bond: one to the solid)", "what_changes": "the surface and its site, and where an atom has unlike bonds the one that breaks", "here": "Si(110), with one H on each top Si atom; site 1; (*Si)(*SiH)₂Si(NH₂); bond to *SiH (a chain bond)"}], "method": {"slab": "The slab was cut from the bulk crystal, with 5 atomic layers and an H-capped back. The lowest layer and its H are held. For this record DFT relaxed all but the 24 held atoms of the slab's 86 (Si₆₀NH₂₅), in a periodic cell of 11.53 by 10.87 Å at 90° (1.25 nm²) that is 25 Å high. The cell's sides and the held atoms' places were set beforehand, with our DFT code, another plane-wave PAW code.", "dft": "Plane-wave PAW DFT in VASP 6.6.1, with a cutoff of 500 eV, a 2×2 mesh of k-points shifted from Γ by 0.5 and 0.5 of a step, Gaussian smearing of 0.01 eV and a dipole correction. Each gas is one molecule in a box, at the same cutoff. The PAW datasets are VASP's H_GW, N_GW_new, O_GW_new and Si, whose projectors are applied in real space on slabs. Structures were converged on r²SCAN+rVV10's own forces, to 0.03 eV/Å unless a doubt says otherwise, by our optimiser, in which a learned potential only chooses the next point. Each energy is then a single point from a fresh start, with its total moment held at a whole number. Where a closed shell on a slab had orbitals that polarise easily, or a narrow gap, a start with opposed moments was tried too, and a triplet if that won, if the gap was narrow or, in r²SCAN+rVV10, if one atom had filled and empty levels close together. A molecule with a small gap was tried at other total moments. Other methods began from r²SCAN+rVV10's moments, and on a slab kept an open shell's total. The lowest state is given, and that search can miss a lower one. The values in HSE06-D3(BJ), rev-vdW-DF2 and RPBE are such single points on r²SCAN+rVV10's structures, and not those methods' own minima or saddles. RPBE has no dispersion term, so can put a state that dispersion binds, as it does a large adsorbed molecule, far too high. Short launches in RPBE start each run, seed its spins, and print the charges of r²SCAN+rVV10's orbitals, which they then hold still. Their energies and forces, of which VASP can warn, aren't used. HSE06's exact exchange is on VASP's coarser grid (PRECFOCK = Fast), which by an estimate puts about 1% of such cases off by 0.02 to 0.05 eV, or over 10% of a small value.", "search": "Paths were searched with the potential PET-MAD (PET-MAD-S 1.6, learned from r²SCAN without spin), with D3(BJ) added. From 2 choices of reacting atoms it relaxed 107 poses with the bonds half made, tried to climb from 13 of them to saddles, and drove the bonds from 10 other starts, and found 5 paths, repeats included. 3 of the lowest paths were then tried in DFT. The record gives one that runs downhill from the gas if there is one, and otherwise the lowest, preferring those without side reactions. Each saddle has a negative curvature in DFT, and was followed down on both sides. A lower path, or another reaction altogether, may exist. Any barrier between the gas and the path's start wasn't searched for in DFT. Beside those counts, a second search from 32 new starts, with another learned potential, offered DFT one further path. The path that is given came from it. The lowest product was also sought by a second search, from new starts.", "clusters": "A value “on a cluster” is the slab's in HSE06-D3(BJ), plus the named method's less HSE06-D3(BJ)'s on H17NOSi6, which is cut from each structure around the reacting atoms, with H on its 10 cut bonds. A gas is its own cluster. Those runs are PySCF's, all-electron and scalar-relativistic (X2C), with density fitting and no counterpoise correction. The functionals are in x2c-TZVPPall with added diffuse functions, and the VV10 and rVV10 terms are evaluated on densities that were converged without them. CCSD(T) is on restricted Hartree–Fock orbitals in x2c-TZVPPall, with a frozen core, and without the empty natural orbitals that MP2 and HSE06 hardly fill. MP2 adds those orbitals and the step to x2c-QZVPPall with diffuse functions, without extrapolating. Whatever the cluster leaves out, such as most of a molecule's binding by dispersion, stays the hybrid's. As a test of the cut, the change from r²SCAN+rVV10 to HSE06-D3(BJ) in the barrier differs by 0.01 eV between cluster and slab, or 1% of that value. In six steps of deposition, ωB97M-V's values on a cluster lay a mean 0.07 eV (6%) from its values on the whole slab in our DFT code, mostly binding more, and 0.19 eV (25%) for one adsorption.", "zero_point_terms": "They are harmonic, from the vibrations of 15 atoms at and around the reacting bonds, with all the others held. DFT's are from central differences of 0.03 Å, which soften the turning of an X–H, so that a free H₂'s or HF's reads up to about 200i cm⁻¹. "}, "known_errors": ["Where 17 saddles from the same search were set against experiments, mostly for small molecules on silicon and metals, r²SCAN+rVV10's energy from the gas was off by 0.38 eV on average (70% of their mean size), and too low in 16. Against seven measured activation energies of eliminations from silanes, halodisilanes and germanes in the gas, r²SCAN+rVV10 with zero-point terms was off by 0.18 eV on average (8%), and missed our mark on the changes between like reactions (0.28 eV off, or about 100% of their mean size). On those molecules ωB97M-V (7%) and CCSD(T) (5%) met our marks. The highest step of one atom's removal didn't predict the measured activation energies of eight whole etches of Si and SiO₂, and missed our mark. Three of those, all by halogens or their atoms, had a stage for which no path to a stable product was found, and the other five were off by 0.8 eV on average (about 80%). These checks, and any counts of repeated searches, are from calculations in our DFT code, another code. The quickest 26 of 28 steps that were searched afresh in both codes had the same sort of outcome, though in one a search found only a part of the path. Their r²SCAN+rVV10 barriers and other energies differed by a mean 0.018 eV (under 2%), and by at most 0.05 eV but for two reaction energies (0.13 and 0.28 eV), whose searches probably found different products. The other 2 weren't compared.", "In a random 44 steps with a whole barrier, a harder search from another seed moved that by a mean 0.04 eV (3%), and lowered no highest saddle by over 0.05 eV, but in two it found only a barrier 0.3 or 0.5 eV (5 or 48%) higher. Of eight with a partial or stray path, it lowered one by 1.05 eV (75% of those barriers' mean). Of 11 with no barrier, it gave a saddle in one. ", "Energies are electronic ones, extrapolated to no smearing, with no zero-point, thermal or entropy terms and no spin–orbit coupling. They hold for this slab and coverage, and the slab's size wasn't varied for this case."], "reacting_bonds": {"mechanism_searched": "The reacting Si atom gains OH, and the Si atom from which it parts gains H.", "site_and_mechanism": "directly", "bonds_to_form": ["Si49–O87", "Si58–H88"], "bonds_to_break": ["O87–H88", "Si49–Si58"]}, "outcome": "One saddle was found on the path.", "values": [{"quantity": "barrier", "definition": "The energy of the saddle less that of the adsorbed complex. The path itself starts 0.03 eV above the latter, and no barrier between those two was calculated.", "eV": {"r²SCAN+rVV10": 2.13, "CCSD(T) on a cluster": 2.49, "HSE06-D3(BJ)": 2.34, "rev-vdW-DF2": 2.09, "RPBE": 2.4, "ωB97M-V on a cluster": 2.4}, "agreement": "The slab's 3 methods with dispersion span 0.25 eV, or 12% of r²SCAN+rVV10's value.", "zero_point_term_to_add_eV": {"r²SCAN+rVV10": -0.11}}, {"quantity": "saddle's energy from the gas", "definition": "The energy of the saddle less that of the reactants apart. It's negative where the saddle lies below the gas's level.", "eV": {"r²SCAN+rVV10": 1.84, "CCSD(T) on a cluster": 2.22, "HSE06-D3(BJ)": 2.05, "rev-vdW-DF2": 1.8, "RPBE": 2.3, "ωB97M-V on a cluster": 2.13}, "agreement": "The slab's 3 methods with dispersion agree on the sign, and span 0.25 eV, or 14% of r²SCAN+rVV10's value. RPBE, without dispersion, has the same sign as r²SCAN+rVV10.", "zero_point_term_to_add_eV": {"r²SCAN+rVV10": -0.03}}, {"quantity": "reverse barrier", "definition": "The energy of the saddle less that of the path's end.", "eV": {"r²SCAN+rVV10": 1.51, "CCSD(T) on a cluster": 1.89, "HSE06-D3(BJ)": 1.62, "rev-vdW-DF2": 1.4, "RPBE": 1.25, "ωB97M-V on a cluster": 1.91}, "agreement": "The slab's 3 methods with dispersion span 0.22 eV, or 15% of r²SCAN+rVV10's value.", "zero_point_term_to_add_eV": {"r²SCAN+rVV10": -0.1}}, {"quantity": "adsorption energy", "definition": "The energy of the adsorbed complex less that of the reactants apart. It's negative where the gas binds, before it reacts. Only places near the reacting sites were searched.", "eV": {"r²SCAN+rVV10": -0.3, "CCSD(T) on a cluster": -0.26, "HSE06-D3(BJ)": -0.29, "rev-vdW-DF2": -0.29, "RPBE": -0.1, "ωB97M-V on a cluster": -0.27}, "agreement": "The slab's 3 methods with dispersion agree on the sign, and span 0.01 eV, or 3% of r²SCAN+rVV10's value. RPBE, without dispersion, has the same sign as r²SCAN+rVV10.", "zero_point_term_to_add_eV": {"r²SCAN+rVV10": 0.08}}, {"quantity": "reaction energy", "definition": "The energy of the path's end less that of the reactants apart. It's negative where the step releases energy. The product is the minimum in which this path ends, and may not be the lowest.", "eV": {"r²SCAN+rVV10": 0.32, "CCSD(T) on a cluster": 0.33, "HSE06-D3(BJ)": 0.43, "rev-vdW-DF2": 0.4, "RPBE": 1.05, "ωB97M-V on a cluster": 0.23}, "agreement": "The slab's 3 methods with dispersion agree on the sign, and span 0.11 eV, or 34% of r²SCAN+rVV10's value. RPBE, without dispersion, has the same sign as r²SCAN+rVV10.", "zero_point_term_to_add_eV": {"r²SCAN+rVV10": 0.07}}, {"quantity": "reaction energy to the lowest product found", "definition": "The same equation's energy, to the lowest product of a separate search over sites and conformers, which a learned potential proposed and DFT relaxed. No path to that product was calculated. This case's series take this value. Its route or site: directly. In it Si49 is bonded to O87, N84, Si56 and Si46; Si58 is bonded to H81, H88, Si51 and Si40; O87 is bonded to H89 and Si49; H88 is bonded to Si58.", "eV": {"r²SCAN+rVV10": 0.27, "HSE06-D3(BJ)": 0.41, "rev-vdW-DF2": 0.36, "RPBE": 1.03}, "agreement": "The slab's 3 methods with dispersion agree on the sign, and span 0.14 eV, or 52% of r²SCAN+rVV10's value. RPBE, without dispersion, has the same sign as r²SCAN+rVV10."}], "rate_constants": {"about": "log₁₀ of rates in s⁻¹ over one saddle at one site, by harmonic transition-state theory. Each takes its method's energies, and r²SCAN+rVV10's quantum vibrations of the atoms that the zero-point terms cover, with those under 50 cm⁻¹ raised to that. The spread is that of the methods with dispersion. It isn't the whole error, since tunnelling, other paths, anharmonic motion and the other atoms' entropy are left out. None is given where a barrier is too low for the theory, or from a molecule that the method binds by under 3kT. They haven't been checked against measurements, and aren't rates of growth or etching.", "tables": [{"of": "From the gas over the saddle. It's for a free site and an ideal gas at 1 Torr, and holds while adsorbed molecules mostly desorb again. None is given where they would mostly fill the site.", "rates": [{"celsius": 25, "log10_per_second": {"r²SCAN+rVV10": -28.3, "CCSD(T) on a cluster": -34.9, "HSE06-D3(BJ)": -31.9, "rev-vdW-DF2": -27.7, "RPBE": -36.1, "ωB97M-V on a cluster": -33.3}, "spread_in_decades": 7.2}, {"celsius": 250, "log10_per_second": {"r²SCAN+rVV10": -15.4, "CCSD(T) on a cluster": -19.2, "HSE06-D3(BJ)": -17.5, "rev-vdW-DF2": -15.1, "RPBE": -19.9, "ωB97M-V on a cluster": -18.3}, "spread_in_decades": 4.1}, {"celsius": 600, "log10_per_second": {"r²SCAN+rVV10": -8.4, "CCSD(T) on a cluster": -10.7, "HSE06-D3(BJ)": -9.7, "rev-vdW-DF2": -8.2, "RPBE": -11.1, "ωB97M-V on a cluster": -10.1}, "spread_in_decades": 2.5}]}, {"of": "From the adsorbed complex over the saddle. The molecule can desorb instead, so this doesn't rank gases by how readily they react.", "rates": [{"celsius": 25, "log10_per_second": {"r²SCAN+rVV10": -23.1, "CCSD(T) on a cluster": -29.1, "HSE06-D3(BJ)": -26.6, "rev-vdW-DF2": -22.5, "RPBE": null, "ωB97M-V on a cluster": -27.7}, "spread_in_decades": 6.6}, {"celsius": 250, "log10_per_second": {"r²SCAN+rVV10": -8.7, "CCSD(T) on a cluster": -12.1, "HSE06-D3(BJ)": -10.7, "rev-vdW-DF2": -8.3, "RPBE": null, "ωB97M-V on a cluster": -11.3}, "spread_in_decades": 3.8}]}, {"of": "Backwards from the path's end over the saddle.", "rates": [{"celsius": 25, "log10_per_second": {"r²SCAN+rVV10": -11.2, "CCSD(T) on a cluster": -17.5, "HSE06-D3(BJ)": -13.0, "rev-vdW-DF2": -9.3, "RPBE": -6.8, "ωB97M-V on a cluster": -17.8}, "spread_in_decades": 8.5}, {"celsius": 250, "log10_per_second": {"r²SCAN+rVV10": -0.7, "CCSD(T) on a cluster": -4.3, "HSE06-D3(BJ)": -1.7, "rev-vdW-DF2": 0.4, "RPBE": 1.8, "ωB97M-V on a cluster": -4.5}, "spread_in_decades": 4.9}, {"celsius": 600, "log10_per_second": {"r²SCAN+rVV10": 4.9, "CCSD(T) on a cluster": 2.7, "HSE06-D3(BJ)": 4.3, "rev-vdW-DF2": 5.6, "RPBE": 6.4, "ωB97M-V on a cluster": 2.7}, "spread_in_decades": 2.9}]}]}, "states": {"about": "All of these are r²SCAN+rVV10's, unless a key names another method. An atom's number is its place in the cell, and a bonded neighbour is any atom within about 1.3 times the sum of the covalent radii, which at a saddle can be a mere contact. Energies count from the surface before the step, with any arriving gas far away. An imaginary wavenumber is from DFT's curvature along a direction that the optimiser's model gave, so its size is roughly a lower limit. Stiff vibrations are the harmonic ones above 1300 cm⁻¹, of the atoms around the reacting bonds alone. A slab's gap and edges are those of the whole thin slab at its k-points, surface states and underside included, so they aren't the material's own. Those points omit Γ, so they can overstate even the slab's gap, and serve only to compare states. Where a molecule has no bound empty level, its LUMO is a state of its box. The dipole is the whole cell's, and is positive where its positive end is on top. Bader's charges are left out where their basins were doubtful, and on a slab with covalent bonds between like atoms, where their signs can mislead. Hirshfeld's are on another scale, and are usually several times smaller. ", "in_order": [{"state": "the surface before the step", "is": "a minimum", "lengths_Å": {"Si49–Si58": 2.34}, "stiff_vibrations_per_cm": [1561, 2135, 2144, 2146, 3504, 3590], "bonded_neighbours_Å": {"Si49": "N84 1.73, Si58 2.34, Si56 2.34, Si46 2.37", "Si58": "H81 1.50, Si49 2.34, Si51 2.35, Si40 2.35"}, "hirshfeld_charges_e": {"Si49": 0.14, "Si58": 0.06}, "gap_eV": {"r²SCAN+rVV10": 2.07, "HSE06-D3(BJ)": 2.5}, "band_edges_from_the_vacuum_eV": {"r²SCAN+rVV10": {"highest_filled": -5.25, "lowest_empty": -3.18}, "HSE06-D3(BJ)": {"highest_filled": -5.5, "lowest_empty": -3.0}}, "dipole_e_Å": 0.03}, {"state": "the arriving gas", "is": "a molecule of H₂O", "lengths_Å": {"O87–H88": 0.96}, "stiff_vibrations_per_cm": [1629, 3778, 3882], "bonded_neighbours_Å": {"O87": "H88 0.96, H89 0.96", "H88": "O87 0.96"}, "hirshfeld_charges_e": {"O87": -0.31, "H88": 0.15}, "homo_lumo_gap_eV": {"r²SCAN+rVV10": 7.19, "HSE06-D3(BJ)": 7.95}}, {"state": "the adsorbed complex", "is": "a minimum off the path, the lowest that was found with the gas whole, which may lie at another site", "energy_eV": -0.3, "lengths_Å": {"O87–H88": 0.98, "H88–N84": 1.99, "H88–Si49": 2.89}, "bonded_neighbours_Å": {"Si49": "N84 1.76, Si56 2.34, Si58 2.35, Si46 2.37", "N84": "H86 1.02, H85 1.02, Si49 1.76", "O87": "H89 0.96, H88 0.98", "H88": "O87 0.98"}, "hirshfeld_charges_e": {"Si49": 0.15, "N84": -0.27, "O87": -0.32, "H88": 0.09}, "gap_eV": {"r²SCAN+rVV10": 2.07, "HSE06-D3(BJ)": 2.51}, "dipole_e_Å": 0.06}, {"state": "the path's start", "is": "a minimum", "energy_eV": -0.26, "lengths_Å": {"Si49–O87": 3.48, "Si58–H88": 3.04, "O87–H88": 0.97, "Si49–Si58": 2.36}}, {"state": "the saddle", "is": "a saddle", "energy_eV": 1.84, "lengths_Å": {"Si49–O87": 1.88, "Si58–H88": 1.7, "O87–H88": 1.39, "Si49–Si58": 2.73}, "angles_deg": {"H88–O87–Si49": 64, "Si58–Si49–O87": 81, "O87–H88–Si58": 174, "Si49–Si58–H88": 39}, "imaginary_wavenumber_per_cm": 978, "stiff_vibrations_per_cm": [1435, 1552, 2081, 2093, 2154, 3560, 3664, 3733], "bonded_neighbours_Å": {"Si49": "N84 1.70, H88 1.77, O87 1.88, Si56 2.35, Si46 2.56, Si58 2.73", "Si58": "H81 1.51, H88 1.70, Si51 2.32, Si40 2.34, Si49 2.73", "O87": "H89 0.97, Si49 1.88", "H88": "Si58 1.70, Si49 1.77"}, "hirshfeld_charges_e": {"Si49": 0.24, "Si58": 0.07, "O87": -0.24, "H88": 0.01}, "gap_eV": {"r²SCAN+rVV10": 2.02, "HSE06-D3(BJ)": 2.45}, "dipole_e_Å": 0.09}, {"state": "the path's end", "is": "a minimum", "energy_eV": 0.32, "lengths_Å": {"Si49–O87": 1.68, "Si58–H88": 1.5, "O87–H88": 2.3, "Si49–Si58": 3.18}, "stiff_vibrations_per_cm": [1569, 2089, 2142, 2167, 2193, 3512, 3602, 3790], "bonded_neighbours_Å": {"Si49": "O87 1.68, N84 1.73, Si56 2.37, Si46 2.42", "Si58": "H81 1.49, H88 1.50, Si40 2.30, Si51 2.33", "O87": "H89 0.96, Si49 1.68", "H88": "Si58 1.50"}, "hirshfeld_charges_e": {"Si49": 0.27, "Si58": 0.13, "O87": -0.26, "H88": -0.09}, "gap_eV": {"r²SCAN+rVV10": 2.02, "HSE06-D3(BJ)": 2.46}, "dipole_e_Å": 0.2}]}, "structures": {"about": "Positions in Å of the reacting groups and the atoms that hold them, with the vacuum along +z. The minima and saddles are r²SCAN+rVV10's. The slab is periodic in its plane, so two bonded atoms may be printed a cell apart.", "the path's start": "Si40 7.69 6.81 12.94; Si46 5.76 2.73 12.99; Si49 5.76 4.08 14.93; Si51 9.61 4.09 14.87; Si56 3.84 5.43 14.86; Si58 7.68 5.43 14.83; H81 7.74 6.33 16.03; N84 5.66 3.08 16.33; O87 5.82 5.59 18.07; H88 6.50 6.05 17.57; H89 5.01 6.09 17.89", "the saddle": "Si40 7.67 6.80 12.91; Si46 5.80 2.88 13.14; Si49 5.59 4.13 15.36; Si51 9.63 4.03 14.84; Si56 3.73 5.48 14.84; Si58 7.87 5.55 14.88; H81 8.32 6.59 15.88; N84 5.67 2.67 16.20; O87 5.75 4.98 17.03; H88 6.70 5.31 16.08; H89 5.21 5.79 17.09", "the path's end": "Si40 7.80 6.94 12.83; Si46 5.70 2.67 13.13; Si49 5.35 3.66 15.31; Si51 9.59 4.14 14.83; Si56 3.82 5.42 14.95; Si58 7.79 5.61 14.71; H81 7.54 6.39 15.95; N84 4.48 2.76 16.50; O87 6.79 3.73 16.16; H88 6.52 4.97 14.24; H89 6.65 3.59 17.11"}, "run_times": ["relaxations with the learned potential PET-MAD and D3(BJ) (86 atoms): 76 s on 8 vCPUs (AMD EPYC).", "search for the step's paths with the learned potential PET-MAD and D3(BJ) (89 atoms): 2,008 s on 16 vCPUs (AMD EPYC).", "starts for a second search with the learned potential PET-MAD and D3(BJ) (89 atoms): 361 s on 8 vCPUs (AMD EPYC).", "searches for saddles and their ends with a learned potential, and not DFT (89 atoms): 45 s on one shared H100.", "single points on a second search's paths with the learned potential PET-MAD and D3(BJ) (89 atoms): 54 s on 4 vCPUs (AMD EPYC).", "search for the lowest product with the learned potential PET-MAD and D3(BJ) (89 atoms): 287 s on 16 vCPUs (Intel Xeon).", "first guesses at the step's saddles with the learned potential PET-MAD and D3(BJ) (89 atoms): 193 s on 16 vCPUs (Intel Xeon).", "relaxations with a learned potential, and not DFT (89 atoms): 40 s on one shared H100.", "checks of the proposed structures with the learned potential PET-MAD and D3(BJ) (89 atoms): 19 s on 8 vCPUs (AMD EPYC).", "single points of a molecule or a capped cluster in HSE06-D3(BJ), ωB97M-V, r²SCAN+rVV10, in a triple-zeta basis, in PySCF, 5 runs (3 to 25 atoms): 12 to 264 s each on 8 vCPUs (AMD EPYC).", "CCSD(T) of a molecule or a capped cluster in a triple-zeta basis, with MP2 in a quadruple-zeta one, in PySCF, 4 runs (22 to 25 atoms): 434 to 1,026 s each on 16 vCPUs (AMD EPYC).", "CCSD(T) of a molecule or a capped cluster in a triple-zeta basis, with MP2 in a quadruple-zeta one, in PySCF (3 atoms): 6 s on 8 vCPUs (AMD EPYC)."]}